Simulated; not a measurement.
{"step": "cyclo[CH(SiCl2)CHCHCHCH]* → cyclo[CH(SiCl)CHCHCHCH]* + Cl*", "face": "ScSi(010)", "about": "Part of a network of reactions for the thermal atomic layer deposition of ScSi on itself. The slab was cut from the crystal at rev-vdW-DF2's lattice (a = 3.975, b = 9.870, c = 3.658 Å), and is 7.6 Å thick, with its lowest 50% of atoms held and Sc and Si outermost. In rev-vdW-DF2 it had the lowest surface energy of 26 endings of 9 low-index faces that aren't polar, each in its smallest cell, at chemical potentials midway between those of the film's equilibria with its two neighbouring solids. In rev-vdW-DF2's tests of this slab with Cl, CO and an adatom, a finer k-mesh than the energies' moved an energy of adsorption by up to 0.01 eV (0.6%), a wider cell (where the site was the same) by 0.007 eV (0.3%), and more held layers by 0.02 eV (1.1%), where the percentages are of those energies' mean size. Its low work function can bring the program's warning of density in the vacuum, but 7.5 Å more vacuum moved the energies of HN(CH₃)₂, CH₃ and Br by at most 0.001 eV (0.1% of their binding).", "method": "Plane-wave PAW DFT in our DFT code. rev-vdW-DF2 made the structures and vibrations, from starts that learned potentials proposed, and r²SCAN+rVV10, optB88-vdW and RPBE are single points on those structures. optB88-vdW is close kin to rev-vdW-DF2, so their agreement shows little, and RPBE has no dispersion, so it binds large fragments too weakly. A star marks what is adsorbed. Each fragment is alone in its cell on a clean face, where a film that grows is crowded and rough. Energies are electronic, with no zero-point energy unless they say so. The slab is Sc32Si32, with its lowest 32 atoms held, in a cell of 1.16 nm² by 25 Å, with a dipole correction. Its k-mesh is 2×2 shifted for structures and 3×3 for energies, which are extrapolated from a Gaussian smearing of 0.2 eV. Each energy had a search for lower electronic states. rev-vdW-DF2's also tested for a magnet, and the other methods have spin only where it found one. Wavenumbers are with the slab held still, so by the reduced mass the stretch of a bond to one of its atoms is too low, by up to about half where that atom is much the lighter. Reactants and products are each at their lowest found, and apart, from runs that aren't among those timed here. Atoms count as bonded within 1.22 times the sum of their covalent radii plus 0.1 Å, and hollows of different stacking aren't told apart.", "search": "The learned potential PET-MAD began 18 scans and 40 guesses with the bonds half made, and refined the lowest, which it also tried at 24 other places. Another learned potential climbed from 32 copies of the lowest tops. DFT tried 3 of the lowest paths, and a lower one may exist. Moves between sites and conformers are taken to be faster than the step. One calculator jumped between all these structures, which is the likely cause of any warning on its trajectory's energy.", "known_errors": ["Against 15 barriers of small molecules on Ru, Rh, Ir and NiAl, derived from measurements (three are those of functionals that match molecular beams, one of them RPBE), the mean absolute error was 0.41 eV (46% of the mean size) in rev-vdW-DF2, 0.50 (55%) in r²SCAN+rVV10, 0.35 (39%) in optB88-vdW and 0.16 (18%) in RPBE. On average rev-vdW-DF2 put the 7 from the gas 0.56 eV (77%) too low, the 5 splittings on the surface 0.29 eV (31%) too low and the 3 recombinations 0.28 eV (22%) too high. In rev-vdW-DF2, 29 differences between them of over 0.2 eV (0.87 on average) were 58% off, and 86% had the right sign. So rev-vdW-DF2 missed our pass mark (0.2 eV and 25%, with differences under 50% off and 85% right in sign). RPBE met it. Trends between faces are barely tested. No measured case had a halogen, a precursor or a large ligand, or was on Mo or a silicide.", "A random 162 steps were searched again on PET-MAD alone, about three times as hard and from another seed. In rev-vdW-DF2 its top was over 0.1 eV lower (about 14% of a typical barrier) in 24, and that much higher in 11. Only 10 of the lower ones were converged saddles that lead to the products, and those were at most 0.5 eV lower.", "As a test of the program alone, VASP made r²SCAN+rVV10 single points on the same structures for 1099 steps of smaller fragments without spin. Its barriers differed from our DFT code's by a mean 0.004 eV (0.6% of their mean size), and by at most 0.03."], "outcome": "The top is a saddle that was converged on DFT's forces, with a negative curvature along its mode. DFT relaxations from its two sides gave the structures before and after it. Those could stop at 0.05 eV/Å, so either may be a shelf and no true minimum. The saddle's mode hardly changes the reacting Cl–Si distance, so it's mainly another motion, such as a turn, a slide or an approach to the slab.", "top_above_the_reactants_eV": {"rev-vdW-DF2": 0.44, "r²SCAN+rVV10": 0.51, "optB88-vdW": 0.47, "RPBE": 0.52, "range": "0.08 eV, 16% of their mean size (0.07 eV without RPBE)"}, "reaction_energy_eV": {"rev-vdW-DF2": -0.26, "r²SCAN+rVV10": -0.28, "optB88-vdW": -0.24, "RPBE": -0.46, "range": "0.22 eV, 71% of their mean size (0.04 eV without RPBE)", "signs": "agree"}, "rates": {"about": "By transition-state theory, at kT/h over the highest in free energy of the top and the two sides, with no tunnelling, diffusion or count of equivalent paths. Where two fragments meet, a constant is per site, and is to be multiplied by both coverages. The adsorbate's atoms vibrate harmonically on a rigid slab, with imaginary modes and those under 50 cm⁻¹ raised to that, which understates the entropy of what is loosely bound.", "°C": [200, 300, 400], "forward": {"rev-vdW-DF2_zero_point_change_to_the_top_eV": -0.05, "rev-vdW-DF2_prefactor_over_the_top_at_300_°C_per_s": "2.2e+12", "log10_rate_constant_per_s": {"rev-vdW-DF2": [8.2, 8.9, 9.4], "r²SCAN+rVV10": [7.4, 8.3, 8.9], "optB88-vdW": [7.8, 8.7, 9.2], "RPBE": [7.3, 8.2, 8.8], "range": [0.9, 0.7, 0.6], "range_without_RPBE": [0.8, 0.6, 0.5]}}, "backward": {"rev-vdW-DF2_zero_point_change_to_the_top_eV": -0.02, "rev-vdW-DF2_prefactor_over_the_top_at_300_°C_per_s": "3.4e+11", "log10_rate_constant_per_s": {"rev-vdW-DF2": [4.4, 5.6, 6.5], "r²SCAN+rVV10": [3.4, 4.8, 5.8], "optB88-vdW": [4.3, 5.5, 6.4], "RPBE": [1.3, 3.1, 4.3], "range": [3.1, 2.5, 2.2], "range_without_RPBE": [1.0, 0.8, 0.7]}}}, "in_rev-vdW-DF2": {"apart": {"cyclo[CH(SiCl2)CHCHCHCH]*": "Cl to 1 Sc; Si to 1 Sc; C to 1 Sc (×2)", "Cl*": "Cl to 2 Sc", "cyclo[CH(SiCl)CHCHCHCH]*": "Cl to 1 Sc; Si to 2 Sc and 1 Si; C to 1 Sc; H to 1 Sc"}, "along_the_path": {"before": {"eV_against_the_top_on_the_structures_mesh": -0.09, "parting_Cl1–Si2_Å": 2.33, "bonded": "Cl to 1 Sc; Si to 1 Sc; C to 1 Sc (×3)"}, "top": {"eV_against_the_top_on_the_structures_mesh": 0.0, "parting_Cl1–Si2_Å": 2.32, "bonded": "Cl to 1 Sc; Si to 2 Sc and 1 Si; C to 1 Sc (×4)"}, "after": {"eV_against_the_top_on_the_structures_mesh": -2.8, "parting_Cl1–Si2_Å": 4.06, "bonded": "Cl to 2 Sc (×2); Si to 4 Sc and 1 Si; C to 1 Sc (×4); C to 2 Sc"}}, "at_the_top": {"bonds_to_the_slab_Å": {"Cl1–Sc(s)": [2.56], "Si2–Sc(s)": [2.61, 3.23], "Si2–Si(s)": [2.76], "C6–Sc(s)": [2.71], "C8–Sc(s)": [2.55], "C10–Sc(s)": [2.48], "C12–Sc(s)": [2.59]}, "own_bonds_Å": {"Cl1–Si2": 2.32, "Si2–Cl3": 2.21, "Si2–C4": 1.91, "C4–C6": 1.52, "C6–C8": 1.39, "C8–C10": 1.43, "C4–C12": 1.52, "C10–C12": 1.43}, "bader_charge_e": -1.47, "bader_charges_e": {"Cl1": -0.74, "Si2": 1.28, "Cl3": -0.74, "C4": -0.62, "C6": -0.17, "C8": -0.12, "C10": -0.18, "C12": -0.24}, "work_function_eV": {"clean": 2.93, "with_it": 3.78}, "d_band_centre_of_the_bonded_atoms_when_clean_eV": 1.38, "largest_move_of_a_slab_atom_Å": 0.36, "wavenumbers_cm-1": "61i 45 52 61 98 115 122 168 173 186 240 267 299 323 381 544 627 666 698 739 793 828 859 901 953 995 1026 1034 1077 1125 1207 1299 1359 1424 2757 2937 3088 3109 3138", "structure_Å": "Cl1 0.00 0.00 2.63; Si2 1.91 -1.16 1.99; Cl3 1.72 -2.93 3.30; C4 3.20 -0.10 2.90; H5 2.85 0.04 3.95; C6 4.53 -0.83 2.89; H7 4.65 -1.87 3.20; C8 5.56 0.10 2.76; H9 6.62 -0.11 2.87; C10 5.01 1.37 2.41; H11 5.56 2.31 2.38; C12 3.59 1.23 2.28; H13 2.93 2.11 2.41; Sc(s) -0.52 -0.11 0.13; Si(s) 2.17 -0.08 -0.53; Sc(s) 2.34 -2.82 0.03; Sc(s) 4.79 0.02 0.33"}}, "notes": ["Past the top further bonds part, to give (Cp)* + 2 Cl* + Si*, so the path doesn't end at the equation's products, and any backward rate follows only from detailed balance."], "run_times": ["a search for a fragment's poses with the learned potential PET-MAD (77 atoms): 945 s on 16 vCPUs (AMD EPYC).", "a search for a step's saddles with the learned potential PET-MAD (77 atoms): 1,561 s on 16 vCPUs (Intel Xeon).", "rev-vdW-DF2 search for a saddle and its ends in our DFT code, with the learned potential PET-MAD choosing the steps, 2 runs (77 atoms): 478 to 2,793 s each on 16 vCPUs (AMD EPYC, Intel Xeon).", "rev-vdW-DF2 relaxation of a slab in our DFT code (64 atoms): 66 s on 16 vCPUs (Intel Xeon).", "rev-vdW-DF2 single point on a slab in our DFT code, with a search for lower electronic states, 3 runs (64 to 77 atoms): 26 to 472 s each on 16 vCPUs (AMD EPYC, Intel Xeon).", "r²SCAN+rVV10 single point on a slab in our DFT code, with a search for lower electronic states, 2 runs (64 to 77 atoms): 99 to 421 s each on 16 vCPUs (AMD EPYC, Intel Xeon).", "optB88-vdW single point on a slab in our DFT code, with a search for lower electronic states, 2 runs (64 to 77 atoms): 34 to 64 s each on 16 vCPUs (AMD EPYC).", "RPBE single point on a slab in our DFT code, with a search for lower electronic states, 2 runs (64 to 77 atoms): 30 to 48 s each on 16 vCPUs (AMD EPYC, Intel Xeon).", "searches for saddles and their ends with a learned potential, and not DFT (77 atoms): 17 s on one shared H100.", "rev-vdW-DF2 force constants of an adsorbate by finite differences in our DFT code, 3 runs (77 atoms): 496 to 657 s each on 16 vCPUs (AMD EPYC, Intel Xeon)."]}